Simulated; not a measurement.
{"formula": "HfZr6Zn2", "space_group": "P-1", "property": "plasma frequency and Fermi velocity", "method": {"name": "r²SCAN", "program": "The DFT code and BoltzTraP2 26.3.1", "known_error": "In our tests on 28 metals, its plasma frequencies missed the measured ones by 13% in the median and were mostly too high, most of all in the magnets Fe and FeSn, at 1.7 and 2.6 times the measured."}, "notes": ["BoltzTraP2 interpolated the bands from 5202 irreducible k-points. The sums over the Fermi surface are at 300 K, without spin–orbit coupling. The plasma frequency is Drude's, unscreened. All electrons are taken to have one mean free path λ, which isn't calculated. Correlations that make electrons heavier are left out."], "caution": "The crystal's structure or ground state is in some doubt; see the notes after the results.", "structure": {"cell": {"a": 5.174, "b": 5.438, "c": 7.129, "alpha": 74.21, "beta": 77.05, "gamma": 84.66}, "sites": [["Hf", "1a", 0, 0, 0], ["Zr", "2i", 0.1268, 0.5564, 0.7629], ["Zr", "2i", 0.2345, 0.1352, 0.55], ["Zr", "2i", 0.4423, 0.2152, 0.1046], ["Zn", "2i", 0.3159, 0.6824, 0.3221]], "relaxed_in": "r²SCAN", "starting_structure": "a calculated one from the Alexandria database"}, "values": {"plasma_frequency_eV": 2.44, "rms_fermi_velocity_1e5_m_per_s": 2.14, "resistivity_times_mean_free_path_1e-16_ohm_m2": 19.3, "lowest_plasma_frequency_eV": 2.24, "highest_plasma_frequency_eV": 2.69, "resistivity_times_mean_free_path_along_best_axis_1e-16_ohm_m2": 16.1, "resistivity_times_mean_free_path_along_worst_axis_1e-16_ohm_m2": 22.1}, "ground_state": {"method": "r²SCAN", "program": "dft", "energy_above_hull_meV_per_atom": 113, "magnetic_order": "none"}, "notes_on_the_results": {"notes": ["The plasma frequency is 2.69 eV at 4° from [1−11], 2.38 at 17° from [011] and 2.24 at 20° from [11−1], with a root mean square of 2.44. On their own k-mesh, these sums have 1.04 states per eV and atom at the Fermi level.", "The resistivity times λ is 16.1 × 10⁻¹⁶ Ω m² at 3° from [1−11], 20.6 at 19° from [011] and 22.1 at 19° from [11−1], with a harmonic mean of 19.3.", "The remaining notes are on the crystal's structure and ground state.", "Started from a learned potential's guess instead, DFT relaxes the crystal into another form, with space group C2/m and 21.17 Å³ per atom, which is 7 meV per atom lower, and which the energy above the hull doesn't count."]}, "run_times": {"this_property": ["r²SCAN single point with band energies, 9 runs (9 atoms, 280 k-points): from 18 s (bands at 217 k-points) to 2.1 min (bands at 1,734 k-points) on 16 vCPUs, summing to 6.0 min.", "BoltzTraP2, band interpolation and Boltzmann transport, 3 runs (9 atoms, 7 bands): from 4 s (217 irreducible k-points) to 13 s (1,684 irreducible k-points) on 4 vCPUs (AMD EPYC), summing to 22 s.", "BoltzTraP2, band interpolation and Boltzmann transport (9 atoms, 7 bands, 5,202 irreducible k-points): 57 s on 32 vCPUs (Intel Xeon).", "Together these used 2.1 vCPU-hours."]}}